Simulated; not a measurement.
{"material": "amorphous B₁O₀.₆N₀.₆ on monolayer WS₂", "family": "amorphous insulators on monolayer channels", "design": {"channel": "WS2", "host": "B", "guest": null, "share": 0.3, "nitrogen": 0.5}, "what": "one periodic stack of amorphous B₁O₀.₆N₀.₆ and monolayer WS₂, with two interfaces", "formula": "W12B74H8N46O46S24", "method": "A stack is periodic, with one perfect trigonal prismatic sheet of 12 formula units between the two faces of a film of the insulator. The film was melted and quenched alone by the learned potential PET-MAD, with every mass set to 25 u, and four hydrogens on each face, which extra anions balance (two H₂O in an oxide). Restraints kept it within 21 Å, the anions apart, and each hydrogen on an anion near its face. That potential, with D3's dispersion, laid the sheet on the film and set the stack's height. Then r²SCAN+rVV10 relaxed its atoms for up to about eight steps at Γ, and r²SCAN at one other k-point lined up the sheet and the film's middle by the potentials at their atoms. The insulator's edges are medians over 6 cells of the glass alone, which PET-MAD quenched and r²SCAN relaxed. They are from PBE0 with 1/ε∞ of exact exchange, in one snapshot of PET-MAD's zero-point and 300 K vibrations. The sheet is cut from the 2H crystal, as r²SCAN+rVV10 relaxes that. Its edges are the free sheet's in HSE06, each moved as spin–orbit coupling moves r²SCAN's. The code is our DFT code, but for the crystal, the spin–orbit shifts and the glass's ε∞, which are VASP's.", "check_against_measurements": {"summary": "This method failed its check, against 20 barriers for holes by photoemission on MoS₂ and WS₂ of one or more layers. A change of insulator was 1.31 eV off (root mean square), where 0.5 was allowed and predicting no change gives 1.28. The values were 1.0 eV off, and the worst, one each of TiO₂ and ZnO, 2.5 eV. Three changes of channel on silica were 0.95 eV off, against 0.57. Six conduction edges by internal photoemission were from 0.4 eV too low to 1.4 eV too high. These figures are from before hydrogen was tethered to the anions in the melt. The channel's gap, which the barrier for electrons subtracts, is unchecked, as are the density, the permittivity and the bonds.", "properties": {}}, "caveats": ["The barriers rest on the dipoles of the film's faces, which the potential and the assumed amount of hydrogen set, and the standard errors leave that out. The potential feels no long-range field, and nothing keeps a film unpolarised. So a stack's barriers are for the film's middle, between faces whose own can differ by 2 eV. An insulator that is grown on a sheet may meet it quite differently, and its screening of the sheet's gap isn't included.", "A stack has a gap if r²SCAN gives it over 0.3 eV at its one k-point. The others are averaged in, and the mean is unsound if they are the majority.", "By our own rule, a cell is partly crystallised if its cations' strongest Bragg peak is over half a perfect crystal's. Glassy ones have 0.15 to 0.4 of it, and some lie between.", "The hybrid's gaps of these glasses can miss those of real films by about 2 eV either way. Silica's is 9.9 eV against a measured 8.9 (Afanas'ev and Stesmans, 2000).", "The quick quench leaves defects in some films, such as molecules of water, or silicon with under four anions."], "this_stack": {"electron_barrier_ev": 2.283, "hole_barrier_ev": 2.526, "r2scan_gap_at_one_k_point_ev": 2.473}, "mean_of_all_stacks": {"electron_barrier_ev": 2.355, "hole_barrier_ev": 2.454, "percent_with_a_gap": 62.5}, "partly_crystallised": false, "strongest_bragg_peak_of_the_cations": 0.169, "closest_pair_across_without_hydrogen": {"atoms": "S–B", "angstrom": 2.96}, "hydrogens_on_no_anion": 0, "oxygens_with_two_or_more_hydrogens": 0, "quench_ps": 14.7, "structure_from_learned_potential": {"lattice_angstrom": [[10.97, 0.0, 0.0], [-5.485, 9.5, 0.0], [0.0, 0.0, 28.197]], "sites_fractional": [["W", 0.1821, 0.6747, 0.0584], ["S", 0.8478, 0.341, 0.003], ["S", 0.8499, 0.3428, 0.1131], ["W", 0.3487, 0.0088, 0.0586], ["S", 0.0161, 0.6759, 0.0035], ["S", 0.0152, 0.6746, 0.1138], ["W", 0.182, 0.1751, 0.0585], ["S", 0.8486, 0.8415, 0.0027], ["S", 0.8479, 0.8418, 0.1139], ["W", 0.3487, 0.5077, 0.0584], ["S", 0.0155, 0.1742, 0.003], ["S", 0.0146, 0.1754, 0.1137], ["W", 0.5155, 0.842, 0.0583], ["S", 0.1825, 0.5084, 0.003], ["S", 0.1814, 0.508, 0.1136], ["W", 0.5149, 0.3422, 0.0585], ["S", 0.1817, 0.0078, 0.0033], ["S", 0.1822, 0.0086, 0.1141], ["W", 0.6821, 0.6752, 0.0582], ["S", 0.3484, 0.3415, 0.0028], ["S", 0.3485, 0.3418, 0.1141], ["W", 0.8484, 0.008, 0.0583], ["S", 0.5151, 0.6754, 0.0028], ["S", 0.5152, 0.6755, 0.1136], ["W", 0.6819, 0.1752, 0.0584], ["S", 0.3485, 0.8422, 0.0033], ["S", 0.348, 0.8413, 0.1135], ["W", 0.8485, 0.5083, 0.0582], ["S", 0.5154, 0.1759, 0.0034], ["S", 0.5156, 0.1761, 0.1137], ["W", 0.0146, 0.8419, 0.0587], ["S", 0.6818, 0.5083, 0.0028], ["S", 0.6828, 0.509, 0.1137], ["W", 0.0156, 0.3412, 0.058], ["S", 0.6817, 0.0088, 0.0028], ["S", 0.6818, 0.0089, 0.1138], ["B", 0.1926, 0.6905, 0.5517], ["B", 0.7183, 0.8466, 0.5689], ["B", 0.6907, 0.384, 0.4288], ["B", 0.5798, 0.2092, 0.5625], ["N", 0.6766, 0.4019, 0.7538], ["N", 0.1504, 0.8017, 0.7694], ["B", 0.0525, 0.1957, 0.7406], ["O", 0.7837, 0.965, 0.2795], ["O", 0.5958, 0.8743, 0.4779], ["B", 0.8338, 0.6061, 0.3927], ["N", 0.954, 0.3945, 0.5813], ["O", 0.3107, 0.4373, 0.666], ["N", 0.9387, 0.7542, 0.3974], ["O", 0.4294, 0.0072, 0.6554], ["N", 0.3535, 0.5104, 0.7897], ["O", 0.4612, 0.0309, 0.9054], ["B", 0.9663, 0.2647, 0.3372], ["B", 0.8287, 0.2722, 0.6023], ["N", 0.105, 0.4594, 0.6575], ["O", 0.1765, 0.2444, 0.8721], ["N", 0.9509, 0.0214, 0.88], ["B", 0.3867, 0.4413, 0.8174], ["B", 0.7566, 0.5043, 0.7917], ["O", 0.7989, 0.9951, 0.6735], ["B", 0.2771, 0.7985, 0.7672], ["O", 0.0759, 0.008, 0.6551], ["B", 0.9934, 0.3795, 0.9023], ["B", 0.593, 0.4612, 0.2584], ["B", 0.3069, 0.1036, 0.3869], ["B", 0.09, 0.1942, 0.2802], ["O", 0.2036, 0.1002, 0.5259], ["B", 0.1438, 0.8246, 0.4974], ["B", 0.9905, 0.3306, 0.6736], ["B", 0.9998, 0.8661, 0.6669], ["O", 0.3173, 0.2196, 0.4087], ["O", 0.027, 0.0523, 0.2883], ["B", 0.7137, 0.6479, 0.5364], ["N", 0.7995, 0.3499, 0.4149], ["B", 0.5082, 0.1269, 0.4345], ["N", 0.1058, 0.9148, 0.4695], ["B", 0.3876, 0.0133, 0.7031], ["B", 0.5128, 0.9446, 0.2363], ["O", 0.9587, 0.764, 0.6327], ["O", 0.9067, 0.1425, 0.3627], ["O", 0.3823, 0.208, 0.2873], ["N", 0.6974, 0.7691, 0.5264], ["O", 0.0371, 0.2754, 0.2966], ["O", 0.1481, 0.5883, 0.5175], ["B", 0.8699, 0.4152, 0.3717], ["B", 0.876, 0.3197, 0.4509], ["B", 0.4406, 0.9274, 0.8724], ["B", 0.2464, 0.5084, 0.6803], ["B", 0.8017, 0.5128, 0.3046], ["B", 0.5494, 0.3951, 0.5353], ["O", 0.2145, 0.2645, 0.2565], ["B", 0.7263, 0.6967, 0.3022], ["N", 0.6841, 0.1752, 0.5794], ["N", 0.4692, 0.9245, 0.5798], ["N", 0.4306, 0.1085, 0.5472], ["N", 0.2382, 0.9827, 0.7057], ["B", 0.4443, 0.3165, 0.4278], ["O", 0.3771, 0.8701, 0.7287], ["O", 0.5383, 0.8754, 0.2682], ["O", 0.324, 0.7794, 0.3909], ["B", 0.8381, 0.1126, 0.4051], ["O", 0.7083, 0.9962, 0.4072], ["O", 0.0159, 0.0791, 0.4761], ["O", 0.4734, 0.4514, 0.4322], ["N", 0.8542, 0.244, 0.65], ["B", 0.6448, 0.4809, 0.7183], ["B", 0.2305, 0.7027, 0.8412], ["O", 0.6682, 0.186, 0.7801], ["B", 0.3788, 0.3655, 0.6735], ["O", 0.0055, 0.255, 0.5252], ["B", 0.8508, 0.7434, 0.6045], ["O", 0.0811, 0.724, 0.2434], ["O", 0.6203, 0.3794, 0.2285], ["N", 0.4902, 0.1655, 0.7218], ["N", 0.7617, 0.7521, 0.8639], ["B", 0.3442, 0.1697, 0.5341], ["B", 0.4544, 0.1479, 0.8925], ["B", 0.9795, 0.1803, 0.4835], ["O", 0.5686, 0.2679, 0.8728], ["B", 0.8923, 0.9473, 0.297], ["N", 0.3202, 0.2133, 0.6701], ["N", 0.0744, 0.6394, 0.8387], ["N", 0.8466, 0.5249, 0.3529], ["N", 0.6914, 0.5032, 0.8356], ["B", 0.8558, 0.1361, 0.6788], ["N", 0.861, 0.8147, 0.3187], ["O", 0.8097, 0.6497, 0.5673], ["B", 0.1084, 0.0357, 0.49], ["N", 0.3096, 0.6201, 0.7166], ["B", 0.3205, 0.606, 0.7692], ["O", 0.1702, 0.6366, 0.5968], ["O", 0.1212, 0.1657, 0.7672], ["B", 0.7317, 0.3564, 0.2348], ["B", 0.2074, 0.0724, 0.6762], ["B", 0.6013, 0.0766, 0.8074], ["B", 0.6241, 0.9762, 0.4462], ["B", 0.3721, 0.7595, 0.6987], ["N", 0.7771, 0.8169, 0.611], ["N", 0.836, 0.4393, 0.2699], ["B", 0.9731, 0.3608, 0.5316], ["B", 0.6226, 0.0246, 0.5809], ["O", 0.6311, 0.6938, 0.4441], ["N", 0.7207, 0.5276, 0.4257], ["N", 0.7112, 0.9653, 0.5879], ["N", 0.3145, 0.7898, 0.8793], ["B", 0.4495, 0.251, 0.6959], ["B", 0.7798, 0.6308, 0.8651], ["O", 0.6134, 0.5264, 0.5161], ["N", 0.5484, 0.2742, 0.4387], ["N", 0.243, 0.958, 0.2699], ["B", 0.0337, 0.5652, 0.4889], ["N", 0.982, 0.8218, 0.7159], ["O", 0.2328, 0.0537, 0.3466], ["B", 0.0761, 0.4974, 0.6103], ["N", 0.8901, 0.6345, 0.8945], ["O", 0.073, 0.7917, 0.3243], ["B", 0.6094, 0.5604, 0.4377], ["B", 0.6498, 0.8554, 0.2804], ["N", 0.703, 0.5597, 0.2906], ["N", 0.3844, 0.0382, 0.4062], ["N", 0.2986, 0.7049, 0.796], ["N", 0.5294, 0.9658, 0.8322], ["B", 0.1251, 0.875, 0.7318], ["B", 0.2853, 0.0726, 0.3009], ["B", 0.0327, 0.1711, 0.8818], ["B", 0.2985, 0.2448, 0.8723], ["N", 0.8994, 0.2023, 0.447], ["N", 0.0406, 0.692, 0.4734], ["B", 0.3745, 0.9576, 0.5536], ["B", 0.871, 0.6918, 0.7348], ["O", 0.9578, 0.381, 0.3483], ["O", 0.481, 0.0049, 0.2065], ["N", 0.9731, 0.2275, 0.7108], ["B", 0.9888, 0.5926, 0.8809], ["B", 0.0337, 0.6877, 0.7964], ["B", 0.967, 0.7958, 0.3463], ["B", 0.1278, 0.8198, 0.2787], ["B", 0.4367, 0.9063, 0.6304], ["N", 0.324, 0.1456, 0.896], ["O", 0.6193, 0.7237, 0.2909], ["O", 0.58, 0.0708, 0.4557], ["B", 0.6095, 0.2499, 0.7513], ["O", 0.6271, 0.3501, 0.5584], ["O", 0.0084, 0.5035, 0.9117], ["B", 0.0148, 0.7851, 0.4416], ["N", 0.5191, 0.4036, 0.6916], ["B", 0.5602, 0.3774, 0.8522], ["N", 0.9344, 0.4146, 0.4901], ["B", 0.6392, 0.7766, 0.4813], ["B", 0.8626, 0.8929, 0.8744], ["O", 0.7403, 0.6227, 0.7129], ["O", 0.4571, 0.4359, 0.2584], ["B", 0.7676, 0.9341, 0.6297], ["B", 0.3505, 0.3022, 0.2667], ["N", 0.9764, 0.2594, 0.8926], ["B", 0.3479, 0.899, 0.3969], ["N", 0.4212, 0.362, 0.8471], ["O", 0.4215, 0.789, 0.654], ["O", 0.7383, 0.2518, 0.212], ["O", 0.4089, 0.3137, 0.5285], ["N", 0.2386, 0.8379, 0.5362], ["N", 0.8924, 0.6309, 0.778], ["H", 0.6514, 0.1891, 0.1955], ["H", 0.2866, 0.9786, 0.2372], ["H", 0.904, 0.4064, 0.2788], ["H", 0.0029, 0.6313, 0.2507], ["H", 0.8705, 0.6296, 0.9299], ["H", 0.2431, 0.0645, 0.913], ["H", 0.6781, 0.7416, 0.845], ["H", 0.2624, 0.7883, 0.9092]]}, "structure_after_r2scan": {"lattice_angstrom": [[10.97, 0.0, 0.0], [-5.485, 9.5, 0.0], [0.0, 0.0, 28.197]], "sites_fractional": [["W", 0.2219, 0.61, 0.0561], ["S", 0.8877, 0.276, 0.0007], ["S", 0.8887, 0.2759, 0.1113], ["W", 0.3882, 0.9432, 0.0557], ["S", 0.0554, 0.6107, 0.0007], ["S", 0.0548, 0.6096, 0.1118], ["W", 0.2215, 0.1097, 0.0558], ["S", 0.8887, 0.7765, 0.0002], ["S", 0.8877, 0.7766, 0.1116], ["W", 0.3882, 0.4432, 0.0557], ["S", 0.0552, 0.1097, 0.9998], ["S", 0.0549, 0.1097, 0.1114], ["W", 0.5551, 0.7765, 0.0557], ["S", 0.2217, 0.4436, 1.0], ["S", 0.2216, 0.4429, 0.1115], ["W", 0.5548, 0.2767, 0.0557], ["S", 0.2209, 0.9425, 0.0003], ["S", 0.2222, 0.9438, 0.1118], ["W", 0.7214, 0.6098, 0.0557], ["S", 0.3881, 0.2765, 1.0], ["S", 0.3882, 0.2766, 0.1115], ["W", 0.8884, 0.9434, 0.0556], ["S", 0.5548, 0.6098, 1.0], ["S", 0.5548, 0.6097, 0.1114], ["W", 0.7217, 0.1094, 0.0556], ["S", 0.3883, 0.7766, 0.0003], ["S", 0.3888, 0.777, 0.1116], ["W", 0.8881, 0.443, 0.056], ["S", 0.555, 0.1102, 0.0], ["S", 0.5556, 0.1102, 0.1107], ["W", 0.055, 0.7768, 0.0563], ["S", 0.7212, 0.4426, 0.0002], ["S", 0.7214, 0.4436, 0.1113], ["W", 0.0553, 0.2763, 0.0556], ["S", 0.7216, 0.9429, 0.9998], ["S", 0.7217, 0.9432, 0.1114], ["B", 0.1763, 0.7254, 0.5552], ["B", 0.7078, 0.8773, 0.5707], ["B", 0.7013, 0.4384, 0.4253], ["B", 0.5733, 0.2421, 0.561], ["N", 0.638, 0.3555, 0.7562], ["N", 0.1134, 0.7514, 0.7722], ["B", 0.0317, 0.2022, 0.7384], ["O", 0.8082, 0.0263, 0.2741], ["O", 0.6229, 0.9367, 0.4778], ["B", 0.8498, 0.6625, 0.3905], ["N", 0.9414, 0.4251, 0.5817], ["O", 0.2673, 0.3942, 0.6673], ["N", 0.9503, 0.8116, 0.3968], ["O", 0.3553, 0.9681, 0.6563], ["N", 0.3507, 0.4814, 0.784], ["O", 0.4019, 0.962, 0.9021], ["B", 0.9874, 0.3214, 0.3365], ["B", 0.8173, 0.2998, 0.6019], ["N", 0.1021, 0.4718, 0.6542], ["O", 0.1385, 0.1966, 0.8643], ["N", 0.9309, 0.9574, 0.8763], ["B", 0.3686, 0.4023, 0.8127], ["B", 0.7224, 0.4498, 0.7951], ["O", 0.7654, 0.0148, 0.6769], ["B", 0.2404, 0.751, 0.7651], ["O", 0.0232, 0.9824, 0.6714], ["B", 0.9463, 0.3021, 0.8976], ["B", 0.6247, 0.5211, 0.2598], ["B", 0.3072, 0.1566, 0.3943], ["B", 0.1189, 0.2586, 0.2793], ["O", 0.1988, 0.1461, 0.5285], ["B", 0.134, 0.8653, 0.5005], ["B", 0.9836, 0.3465, 0.671], ["B", 0.9448, 0.84, 0.6816], ["O", 0.3206, 0.2723, 0.417], ["O", 0.0515, 0.1159, 0.2849], ["B", 0.7087, 0.6833, 0.5361], ["N", 0.8081, 0.4017, 0.4117], ["B", 0.5186, 0.1824, 0.4359], ["N", 0.107, 0.9616, 0.4716], ["B", 0.3365, 0.9744, 0.7066], ["B", 0.5406, 0.0207, 0.2388], ["O", 0.8939, 0.7434, 0.6457], ["O", 0.9191, 0.195, 0.3596], ["O", 0.3986, 0.2795, 0.3008], ["N", 0.6975, 0.8076, 0.5269], ["O", 0.07, 0.3403, 0.2982], ["O", 0.1308, 0.6258, 0.5203], ["B", 0.8881, 0.4712, 0.3703], ["B", 0.8779, 0.3673, 0.4489], ["B", 0.3977, 0.8643, 0.8695], ["B", 0.2392, 0.4982, 0.6767], ["B", 0.8392, 0.5827, 0.3034], ["B", 0.5533, 0.4316, 0.5297], ["O", 0.2449, 0.329, 0.2561], ["B", 0.7543, 0.7614, 0.3001], ["N", 0.6714, 0.2034, 0.5799], ["N", 0.4539, 0.9541, 0.5824], ["N", 0.4221, 0.1433, 0.5481], ["N", 0.1918, 0.9491, 0.7158], ["B", 0.4544, 0.3727, 0.4301], ["O", 0.339, 0.8368, 0.728], ["O", 0.5615, 0.9309, 0.2619], ["O", 0.3104, 0.8263, 0.4047], ["B", 0.8489, 0.166, 0.4018], ["O", 0.7169, 0.0523, 0.404], ["O", 0.0191, 0.1272, 0.4746], ["O", 0.4867, 0.509, 0.4304], ["N", 0.8442, 0.2679, 0.649], ["B", 0.6052, 0.44, 0.7234], ["B", 0.2007, 0.6376, 0.837], ["O", 0.6297, 0.138, 0.7803], ["B", 0.3386, 0.3267, 0.6784], ["O", 0.0002, 0.2977, 0.524], ["B", 0.8153, 0.7538, 0.6111], ["O", 0.1299, 0.8009, 0.2451], ["O", 0.6528, 0.4367, 0.2314], ["N", 0.4509, 0.1235, 0.7235], ["N", 0.7245, 0.6891, 0.8713], ["B", 0.3409, 0.2091, 0.5336], ["B", 0.4001, 0.0804, 0.887], ["B", 0.9815, 0.228, 0.4816], ["O", 0.5213, 0.2045, 0.8737], ["B", 0.9165, 0.0116, 0.2941], ["N", 0.277, 0.1755, 0.677], ["N", 0.0446, 0.572, 0.8361], ["N", 0.8746, 0.5868, 0.3522], ["N", 0.6622, 0.4423, 0.8404], ["B", 0.8352, 0.1577, 0.6794], ["N", 0.885, 0.8822, 0.3178], ["O", 0.7918, 0.6759, 0.5703], ["B", 0.1086, 0.0831, 0.4911], ["N", 0.321, 0.6089, 0.7108], ["B", 0.3176, 0.5784, 0.7636], ["O", 0.1586, 0.6664, 0.5997], ["O", 0.0948, 0.1621, 0.7637], ["B", 0.7738, 0.4278, 0.2344], ["B", 0.1596, 0.0404, 0.6879], ["B", 0.5613, 0.0257, 0.8064], ["B", 0.6408, 0.034, 0.4451], ["B", 0.3663, 0.7491, 0.6964], ["N", 0.7516, 0.8375, 0.6141], ["N", 0.8807, 0.5177, 0.2676], ["B", 0.9626, 0.3997, 0.5314], ["B", 0.6075, 0.0519, 0.5828], ["O", 0.6484, 0.7511, 0.4427], ["N", 0.7319, 0.5821, 0.4211], ["N", 0.6962, 0.9928, 0.59], ["N", 0.2842, 0.7185, 0.8763], ["B", 0.4098, 0.2121, 0.6997], ["B", 0.7515, 0.5723, 0.8688], ["O", 0.6177, 0.5652, 0.5118], ["N", 0.5608, 0.3307, 0.4381], ["N", 0.273, 0.0329, 0.2774], ["B", 0.0191, 0.606, 0.4908], ["N", 0.9366, 0.7865, 0.7287], ["O", 0.2323, 0.1107, 0.3537], ["B", 0.0676, 0.5227, 0.6107], ["N", 0.8736, 0.5884, 0.8917], ["O", 0.0917, 0.852, 0.3251], ["B", 0.6241, 0.6169, 0.4349], ["B", 0.675, 0.9149, 0.2746], ["N", 0.7365, 0.6257, 0.29], ["N", 0.3877, 0.092, 0.4113], ["N", 0.2672, 0.6553, 0.7903], ["N", 0.4881, 0.912, 0.8298], ["B", 0.0821, 0.8353, 0.7406], ["B", 0.3, 0.1403, 0.3099], ["B", 0.997, 0.1071, 0.8766], ["B", 0.2579, 0.191, 0.8634], ["N", 0.9086, 0.2548, 0.444], ["N", 0.0289, 0.7347, 0.4755], ["B", 0.361, 0.992, 0.5573], ["B", 0.8293, 0.6492, 0.7435], ["O", 0.9763, 0.4357, 0.3478], ["O", 0.5143, 0.1012, 0.217], ["N", 0.959, 0.2449, 0.7094], ["B", 0.9574, 0.5257, 0.8774], ["B", 0.0003, 0.631, 0.7974], ["B", 0.9879, 0.8618, 0.3466], ["B", 0.1608, 0.8911, 0.2819], ["B", 0.4092, 0.9034, 0.6309], ["N", 0.2706, 0.0788, 0.8833], ["O", 0.6466, 0.7843, 0.2856], ["O", 0.5925, 0.1251, 0.4549], ["B", 0.5702, 0.2041, 0.7529], ["O", 0.6281, 0.3834, 0.553], ["O", 0.9597, 0.4254, 0.9069], ["B", 0.0158, 0.8345, 0.4428], ["N", 0.4808, 0.3648, 0.6954], ["B", 0.5234, 0.3192, 0.8528], ["N", 0.923, 0.4547, 0.4903], ["B", 0.6545, 0.83, 0.4807], ["B", 0.8306, 0.8306, 0.8749], ["O", 0.6973, 0.5838, 0.7223], ["O", 0.4889, 0.495, 0.2596], ["B", 0.7403, 0.9535, 0.633], ["B", 0.3776, 0.3676, 0.2713], ["N", 0.9237, 0.1783, 0.8896], ["B", 0.3435, 0.9496, 0.406], ["N", 0.3888, 0.3116, 0.8428], ["O", 0.4272, 0.8, 0.6534], ["O", 0.7858, 0.3282, 0.2099], ["O", 0.4116, 0.3516, 0.5236], ["N", 0.2224, 0.8735, 0.5408], ["N", 0.8573, 0.5774, 0.7819], ["H", 0.6942, 0.2582, 0.1978], ["H", 0.3261, 0.0617, 0.2462], ["H", 0.9517, 0.4884, 0.2766], ["H", 0.0504, 0.7071, 0.25], ["H", 0.9197, 0.6679, 0.9156], ["H", 0.1805, 0.9934, 0.8942], ["H", 0.6281, 0.6721, 0.862], ["H", 0.2309, 0.7085, 0.9068]]}, "definitions": "The barrier for holes is the channel's valence edge less the insulator's, and that for electrons is the insulator's conduction edge less the channel's. By our own rule, the glass's valence edge passes over one filled level for every 20 anions, which in oxides usually puts it 0.2 to 0.7 eV under the highest, and with nitrogen can put it further. Its conduction edge passes over up to as many empty levels that are spread over fewer than ten atoms.", "run_times": ["r²SCAN and HSE06 on the channel in our DFT code, 2 runs (3 to 12 atoms): 22 to 28 s each on 16 vCPUs (AMD EPYC, Intel Xeon).", "melt, quench and vibrations of the glass with PET-MAD, 6 runs (143 atoms): 3,389 to 4,560 s each on 4 vCPUs (AMD EPYC).", "r²SCAN relaxation of the glass in our DFT code, 6 runs (143 atoms): 222 to 706 s each on 16 vCPUs (AMD EPYC).", "levels of the glass in our DFT code, once with HSE06 and twice with dielectric-dependent PBE0, 6 runs (143 atoms): 237 to 457 s each on 16 vCPUs (AMD EPYC, Intel Xeon).", "melt and quench of the film with PET-MAD, 16 runs (174 atoms): 1,191 to 3,802 s each on 4 vCPUs (AMD EPYC, Intel Xeon).", "relaxation of the sheet on the film with PET-MAD and D3, 16 runs (210 atoms): 469 to 1,260 s each on 4 vCPUs (AMD EPYC).", "r²SCAN+rVV10 relaxation of the stack in our DFT code, 16 runs (210 atoms): 71 to 200 s each on 16 vCPUs (AMD EPYC, Intel Xeon)."]}